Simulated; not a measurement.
{"formula": "Rb2CuI3", "space_group": "C2/c", "property": "orbital make-up of the electronic states", "method": {"name": "r²SCAN+rVV10, with Löwdin's projections of the states", "program": "our DFT code", "known_error": "In our tests on 61 crystals, our DFT code and VASP agreed within 0.05 eV on a centre and 1 point on a share nine times in ten, but another choice of orbitals often changes a share by 10 to 60% of itself, and typically moves a centre by 0.1 eV, or by 0.3 for an early metal's d and 0.7 for a metal's p."}, "notes": ["Our DFT code projects the states on free atoms' orbitals, made orthogonal by Löwdin's method, and our own script averages over energy, so counts and shares are approximate.", "A shell's centre is the mean energy of the middle 80% of its filled states, over all its element's atoms, and its marks are the means around their 10% and 90% points. Its count includes its share of the bonds, so a formally empty shell has one too.", "Energies are from the valence-band top, and states are counted down to −12 eV, or −17 for Rb 4p and I 5p. A shell may have gaps between its marks, so its centre is a mean and needn't be a level. Weight in a distant band can pull a mark far out, and the centre too.", "The shares of the highest filled and the lowest empty state are means over any states that are degenerate with them. Those within 0.3 eV can differ, since a flatter band nearby can outweigh that state.", "These states are calculated without spin–orbit coupling, which would split I 5p and Rb 4p.", "The remaining notes are on the crystal's structure and ground state.", "r²SCAN binds monovalent Cu in halides too weakly against divalent Cu and the metal, by 0.3 to 0.5 eV for each Cu atom in our tests against measurement. So it makes the real CuCl, CuBr and CuI unstable, and halides with less Cu too stable.", "r²SCAN+rVV10 puts Cu's and Ag's filled d levels too high, so such a compound's gap is typically 1 to 2 eV too narrow, and can close."], "caution": "Some of these results are doubtful; see the notes after them.", "values": {"filled_shells": {"Rb 4p": {"electrons_per_atom": 6.0, "centre_eV": -11.01, "lower_mark_eV": -11.1, "upper_mark_eV": -10.9}, "Cu 3d": {"electrons_per_atom": 9.9, "centre_eV": -1.0, "lower_mark_eV": -2.6, "upper_mark_eV": -0.3}, "I 5p": {"electrons_per_atom": 5.6, "centre_eV": -2.34, "lower_mark_eV": -3.5, "upper_mark_eV": -0.7}}, "shares_within_0.3_eV_of_the_valence_band_top_percent": {"Cu 3d": 58, "I 5p": 40, "the rest": 2}, "shares_within_0.3_eV_of_the_conduction_band_bottom_percent": {"I 5p": 7, "Cu 3d": 1, "the rest": 92}, "shares_of_the_highest_filled_state_percent": {"Cu 3d": 52, "I 5p": 46, "the rest": 2}, "shares_of_the_lowest_empty_state_percent": {"I 5p": 4, "Cu 3d": 2, "the rest": 95}}, "structure": {"cell": {"a": 11.997, "b": 8.869, "c": 9.567, "beta": 111.87}, "sites": [["Rb", "8f", 0.1557, 0.2042, 0.155], ["Cu", "4e", 0, 0.5914, 0.25], ["I", "4e", 0, 0.8766, 0.25], ["I", "8f", 0.153, 0.4419, 0.4581]], "relaxed_in": "r²SCAN+rVV10", "starting_structure": "a calculated one from the Alexandria database"}, "ground_state": {"method": "r²SCAN+rVV10", "program": "our DFT code", "energy_above_hull_meV_per_atom": 24, "magnetic_order": "none"}, "notes_on_the_results": {"notes": ["The highest energy at which Rb 4p holds most of the states is −10.79 eV, and the next band begins 6.45 eV above that.", "The rest of the states lies in shells that aren't named, such as most elements' outer s, or in no orbital, as between the atoms. At the conduction-band bottom it is so large that the named shells are a poor description. Most metals' empty p shells aren't projected on, so their neighbours' counts and shares take in part of that weight.", "The remaining notes are on the crystal's structure and ground state.", "Another structure of this formula, one built by analogy with a form of Rb₂AgI₃, in space group Pnma, lies 10 meV per atom below the crystal."]}, "run_times": {"this_property": ["Our DFT code, r²SCAN+rVV10 single point with density of states (12 atoms, 48 k-points, 448-point k-mesh for the density of states): 75 s on 16 vCPUs (Intel Xeon)."]}}